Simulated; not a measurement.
{"formula": "Ba2CaF6", "space_group": "Immm", "property": "surface energy and band edges", "of": {"face": "(1 1 0)", "termination": "F, with 2 F at 0.15 Å beneath it as cut"}, "method": {"name": "r²SCAN on a slab, with HSE06 for the band edges that are marked so", "program": "dft", "known_error": "In our tests on ten faces, ionisation energies were on average 0.4 eV off in HSE06 and 0.8 in r²SCAN, and up to 1.1 and 1.7 too low (MgO), and seven faces' affinities 0.3 and 0.4 eV off on average, and up to 0.9 and 1.2; the surface energy is untested."}, "notes": ["The cut breaks 8.7 Ba–F (2.64 Å) and 4.4 Ca–F (2.49 Å) bonds per nm², for the two new faces together.", "The slab is bare and stoichiometric. A learned potential (PET-OMat) chose its cut and starting positions, from which r²SCAN relaxed it, with its middle held. A reconstruction may have been missed.", "The remaining notes are on the crystal's structure and ground state.", "The gap of a halide in r²SCAN is typically 25 to 35% too narrow, by our tests."], "caution": "Some of these results are doubtful; see the notes after them.", "values": {"surface_energy_J_per_m2": 0.32, "ionisation_energy_eV": 7.76, "electron_affinity_eV": 0.47, "ionisation_energy_hse06_eV": 8.78, "electron_affinity_hse06_eV": 0.13, "tensile_surface_stress_averaged_over_directions_N_per_m": 1.1, "outer_atoms_move_out_from_slab_middle_A": {"F": -0.18}}, "structure": {"cell": {"a": 4.219, "b": 5.993, "c": 12.493}, "sites": [["Ba", "4i", 0, 0, 0.3368], ["Ca", "2a", 0, 0, 0], ["F", "4h", 0, 0.278, 0.5], ["F", "8l", 0, 0.2347, 0.1536]], "relaxed_in": "r²SCAN", "starting_structure": "a calculated one from the Alexandria database", "slab": {"atoms": 45, "thickness_A": 17.2, "surface_cell": {"a": 7.24, "b": 7.24, "gamma": 119.2}}}, "ground_state": {"method": "r²SCAN", "program": "dft", "energy_above_hull_meV_per_atom": 43, "magnetic_order": "none"}, "notes_on_the_results": {"notes": ["The gap is wider than any in our tests, so the band edges may be off by more than in those."]}, "run_times": {"this_property": ["The learned potential PET-OMat, first guess at the structure, which DFT may not use (9 atoms): 13 s on 4 vCPUs (AMD EPYC).", "The learned potential PET-OMat, screening and relaxations of candidate slabs, 3 runs (at most 128 atoms): from 57 s (1 face) to 4.4 min (14 faces) on 16 vCPUs (Intel Xeon), summing to 6.4 min.", "r²SCAN relaxation in a fixed cell, 8 runs (cell with vacuum): from 10 s (27 atoms, 12 k-points, 4 steps) to 41 s (72 atoms, 8 k-points, 4 steps) on 16 vCPUs (AMD EPYC), summing to 3.1 min.", "r²SCAN single point, 10 runs: from 7 s (9 atoms, 80 k-points) to 41 s (36 atoms, 20 k-points, cell with vacuum) on 4 vCPUs, summing to 3.3 min.", "r²SCAN single point, 6 runs (cell with vacuum): from 9 s (36 atoms, 10 k-points) to 53 s (72 atoms, 10 k-points) on 16 vCPUs, summing to 2.4 min.", "r²SCAN single point with band energies, 4 runs (cell with vacuum): from 33 s (45 atoms, 9 k-points, bands at 13 k-points) to 73 s (72 atoms, 10 k-points, bands at 21 k-points) on 16 vCPUs (AMD EPYC), summing to 3.3 min.", "r²SCAN single point with band energies (9 atoms, 48 k-points, bands at 1 k-point): 6 s on 4 vCPUs (AMD EPYC).", "HSE06 single point with band energies (9 atoms, 48 k-points, bands at 5 k-points): 9 s on 16 vCPUs (AMD EPYC).", "HSE06 single point, 4 runs (cell with vacuum): from 15 s (27 atoms, 9 k-points) to 87 s (36 atoms, 9 k-points) on 16 vCPUs, summing to 3.4 min.", "Together these used 5.2 vCPU-hours.", "These runs were for 4 cuts of its faces together."]}}